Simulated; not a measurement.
{"formula": "La2FePdN", "space_group": "P4/mmm", "property": "magnetic moments under pressure", "method": {"name": "r²SCAN, from cells of slightly less and more volume with the shape and atoms relaxed, at 0 K", "program": "dft", "known_error": "In our tests of r²SCAN on three strongly magnetic metals, the net moment's fall with pressure was within 12% of the measured one in two of them, but three times too small in YFe₂, and in 29 crystals whose d ln m/d ln V was 1 or more, another meta-GGA found no magnetic order in half, and typically differed by a factor of two in the rest."}, "notes": ["The remaining notes are on the crystal's structure and ground state.", "r²SCAN can give a metal moments that are too large, or that the real one lacks, and can choose the wrong order.", "r²SCAN puts the magnetic metals Cr, Fe and Co too low in energy beside many of their compounds, so this crystal's energy above the hull may be too high."], "structure": {"cell": {"a": 5.258, "c": 3.667}, "sites": [["La", "2e", 0, 0.5, 0.5], ["Fe", "1a", 0, 0, 0], ["Pd", "1c", 0.5, 0.5, 0], ["N", "1b", 0, 0, 0.5]], "relaxed_in": "r²SCAN", "starting_structure": "a calculated one from the Alexandria database"}, "values": {"log_moment_slope_with_log_volume": 1.07, "hydrostatic_bulk_modulus_GPa": 93.5}, "ground_state": {"method": "r²SCAN", "program": "dft", "energy_above_hull_meV_per_atom": 101, "magnetic_order": "antiferromagnetic"}, "notes_on_the_results": {"notes": ["With 2% less and more volume (steps of 0.02 in ln V), and the shape and atoms relaxed, in the same magnetic order, the pressure changes by +1.95 and −1.79 GPa, which is a bulk modulus of 93.5 GPa. Each 1% of volume changes a by 0.37% and c by 0.27%.", "The integral of the spin density's size, which is 0.62 μB per atom, changes by −2.19% when squeezed and by +2.08% when stretched, so d ln m/d ln V is 1.07."]}, "run_times": {"this_property": ["r²SCAN relaxation in a fixed cell, 5 runs (10 atoms, 490 k-points, spin-polarised, 1 step): 15 to 23 s each on 16 vCPUs (Intel Xeon), summing to 94 s."]}}